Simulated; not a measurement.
{"material": "Nb₂AlC on Si(111)", "family": "metallic compounds on silicon and germanium", "design": {"semiconductor": "Si", "face": "(111)", "contact": "Nb2AlC"}, "name": "Nb₂AlC on Si(111)", "semiconductor": "Si", "semiconductor_face": "(111)", "contact": "Nb2AlC", "contact_structure": "MAX phase", "contact_space_group": "P6_3/mmc", "spin": "none, so any magnetic order is left out", "terminating_element": null, "segregated_element": null, "method": "Periodic cells of alternating semiconductor and contact, each with two interfaces and its own orientation of the contact, which takes the strain. The learned potential PET-MAD chose each cell's endings and arrangement. Our DFT code then relaxed all but the semiconductor's middle in r²SCAN (PAW, 480 eV). A barrier joins r²SCAN's Fermi level to the bulk's HSE06 band edges through the electrostatic potential in that middle, with spin–orbit coupling in the valence edge. It and the interface energy are means of the cell's two interfaces. The interface energy is against the bulk semiconductor and the strained contact, whose strain energy is the learned potential's, at the chemical potentials given, which are in the middle of any range that is left free, and against the pure element for any added atoms. That with no reservoir has each cell at the potentials that favour it least, of those that the two crystals allow. A relaxation has settled once its forces are under 0.12 eV/Å and the next step promises under 0.03 eV, or once they are under 0.35 eV/Å and two steps have gained under 0.03 eV.", "check_against_measurements": {"summary": "This method failed its comparison with measurements on such contacts. Against published barriers of 12 compound contacts on Si and Ge, half of them sputtered nitrides and most with one reading, it was 0.30 eV off (root mean square). The difference between two contacts was 0.36 eV off, which is worse than the 0.26 eV of predicting none, and had the right sign in only 7 of 18 pairs that differ by 0.2 eV or more. Three of the nitrides, including the worst miss, had an amorphous layer at the interface, which the calculation lacks, but it fails without them too. SiGe and interface energies are unchecked. So these values are this method's, and aren't known to be a real contact's.", "properties": {}}, "notes": ["with one cell, the barrier is that of the arrangement found, and another search could give a different one", "every interface is clean and at 0 K; the search lets the outer 3 to 4 Å of each crystal mix, which for a reactive metal can take up most or all of the contact, as that may be only 11 Å thick", "the search is short and can miss the lowest arrangement, and the barriers have no image lowering or band bending", "the k-mesh is shifted to leave out the zone's centre, so states at a band's very edge aren't sampled; a negative barrier means that the Fermi level lies in the band, and its size is rough", "VASP supplied the band edges' small steps from the k-mesh to the true extrema, and the spin–orbit shift"], "electron_barrier_eV": 0.4, "hole_barrier_eV": 0.72, "hse06_band_gap_eV": 1.12, "interface_energy_J_per_m2": 0.53, "interface_energy_with_no_reservoir_J_per_m2": 1.4, "values_are": "means over the cells", "cells_without_a_result": 0, "barrier_standard_error_eV": 0.14, "barrier_standard_error_is": "from the 0.14 eV by which such a contact's cells usually scatter", "chemical_potentials_against_the_elements_eV": {"Si": 0.0, "Nb": -0.42, "Al": -0.83, "C": -0.83}, "cells": [{"contact_face": "(0001)", "contact_strains_percent": [3.1, 3.1], "area_angstrom2": 115.3, "formula": "C39Al26Nb80Si139", "electron_barrier_eV": 0.4, "hole_barrier_eV": 0.72, "interface_energy_J_per_m2": 0.53, "rough_electron_barriers_at_the_semiconductors_upper_and_lower_faces_from_the_field_in_its_middle_eV": [0.52, 0.28], "depth_of_the_deepest_atom_whose_bonding_differs_from_the_bulks_angstrom": 4.0, "k_mesh": [4, 4, 1], "largest_force_eV_per_angstrom": 0.077, "relaxation_settled": true, "thickest_mixed_layer_angstrom": 0.8, "contact_atoms": 145, "contact_atoms_over_3.6_angstrom_from_the_semiconductors": 101, "structure_from_the_learned_potential": {"lattice_angstrom": [[11.539, 0.0, 0.0], [-5.77, 9.993, 0.0], [-3.76, -0.011, 41.87]], "species": ["Nb", "Nb", "Nb", "Nb", "Nb", "Nb", "Nb", "Nb", "Nb", "Nb", "Nb", "Nb", "Nb", "C", "C", "C", "C", "C", "C", "C", "C", "C", "C", "C", "C", "C", "Nb", "Nb", "Nb", "Nb", "Nb", "Nb", "Nb", "Nb", "Nb", "Nb", "Nb", "Nb", "Nb", "Si", "Si", "Si", "Si", "Si", "Si", "Si", "Si", "Si", "Si", "Si", "Si", "Nb", "Si", "Si", "Si", "Si", "Si", "Si", "Si", "Si", "Si", "Si", "Si", "Si", "Si", "Si", "Si", "Si", "Si", "Si", "Si", "Si", "Si", "Si", "Si", "Si", "Si", "Si", "Si", "Si", "Si", "Si", "Si", "Si", "Si", "Si", "Si", "Si", "Si", "Si", "Si", "Si", "Si", "Si", "Si", "Si", "Si", "Si", "Si", "Si", "Si", "Si", "Si", "Si", "Si", "Si", "Si", "Si", "Si", "Si", "Si", "Si", "Si", "Si", "Si", "Si", "Si", "Si", "Si", "Si", "Si", "Si", "Si", "Si", "Si", "Si", "Si", "Si", "Si", "Si", "Si", "Si", "Si", "Si", "Si", "Si", "Si", "Si", "Si", "Si", "Si", "Si", "Si", "Si", "Si", "Si", "Si", "Si", "Si", "Si", "Si", "Si", "Si", "Si", "Si", "Si", "Si", "Si", "Si", "Si", "Si", "Si", "Si", "Si", "Si", "Nb", "Si", "Si", "Si", "Si", "Si", "Si", "Si", "Si", "Si", "Si", "Si", "Si", "Si", "Si", "Nb", "Nb", "Nb", "Nb", "Nb", "Nb", "Nb", "Nb", "Nb", "Nb", "Nb", "Nb", "Nb", "C", "C", "C", "C", "C", "C", "C", "C", "C", "C", "C", "C", "C", "Nb", "Nb", "Nb", "Nb", "Nb", "Nb", "Nb", "Nb", "Nb", "Nb", "Nb", "Nb", "Nb", "Al", "Al", "Al", "Al", "Al", "Al", "Al", "Al", "Al", "Al", "Al", "Al", "Al", "Nb", "Nb", "Nb", "Nb", "Nb", "Nb", "Nb", "Nb", "Nb", "Nb", "Nb", "Nb", "Nb", "C", "C", "C", "C", "C", "C", "C", "C", "C", "C", "C", "C", "C", "Nb", "Nb", "Nb", "Nb", "Nb", "Nb", "Nb", "Nb", "Nb", "Nb", "Nb", "Nb", "Nb", "Al", "Al", "Al", "Al", "Al", "Al", "Al", "Al", "Al", "Al", "Al", "Al", "Al"], "cartesian_positions_angstrom": [[-0.072, 4.032, -15.712], [7.509, 0.169, -15.701], [0.81, 7.105, -15.696], [-1.427, 9.404, -15.692], [5.275, 2.548, -15.688], [2.17, 1.731, -15.686], [8.345, 3.26, -15.68], [3.06, 4.851, -15.634], [-2.341, 6.347, -15.633], [10.592, 0.918, -15.629], [3.946, 7.872, -15.568], [6.137, 5.612, -15.57], [-4.521, 8.636, -15.566], [0.369, 8.87, -14.558], [3.952, 1.228, -14.544], [7.051, 2.0, -14.526], [-0.541, 5.821, -14.523], [1.704, 3.573, -14.521], [-1.406, 2.707, -14.519], [2.549, 6.617, -14.421], [3.477, 9.66, -14.417], [4.83, 4.338, -14.42], [0.867, 0.467, -14.428], [-2.727, 8.143, -14.417], [7.883, 5.038, -14.413], [5.701, 7.379, -14.312], [5.737, 0.686, -13.426], [-1.853, 4.481, -13.356], [3.479, 3.021, -13.33], [0.406, 2.292, -13.333], [-0.936, 7.596, -13.27], [1.187, 5.329, -13.274], [8.781, 1.465, -13.246], [2.106, 8.428, -13.243], [-3.116, 9.968, -13.253], [6.556, 3.736, -13.213], [5.29, 9.223, -13.158], [4.299, 6.125, -13.145], [7.507, 6.846, -13.146], [4.891, 1.956, -11.38], [-0.517, 9.305, -11.291], [-1.89, 5.906, -11.269], [10.553, 1.573, -11.289], [2.569, 4.535, -11.246], [3.638, 8.146, -11.236], [-4.264, 8.815, -11.212], [6.075, 5.455, -11.21], [2.106, 2.17, -11.219], [8.781, 3.211, -11.161], [7.57, 0.047, -11.061], [0.29, 6.721, -10.982], [-0.001, 3.901, -10.571], [6.526, 3.317, -10.376], [3.248, 0.261, -10.36], [-3.789, 6.744, -10.302], [5.244, 9.545, -10.307], [4.023, 6.049, -10.309], [7.696, 0.064, -8.509], [0.108, 6.75, -8.478], [1.811, 3.315, -8.429], [-1.796, 3.381, -8.43], [5.868, 3.355, -8.144], [3.732, 0.056, -8.109], [5.666, 9.927, -8.075], [3.87, 6.568, -8.078], [-3.8, 6.676, -8.028], [0.042, 4.546, -7.521], [1.962, 7.85, -7.538], [9.555, 1.182, -7.498], [5.784, 1.094, -7.503], [-1.832, 7.797, -7.481], [3.799, 4.328, -7.471], [7.824, 4.424, -7.43], [1.802, 1.161, -7.427], [5.769, 7.721, -7.374], [7.693, 4.442, -5.104], [5.77, 7.773, -5.104], [9.616, 1.11, -5.104], [0.0, 4.442, -5.104], [-1.923, 7.773, -5.104], [1.923, 1.11, -5.104], [3.846, 4.442, -5.104], [1.923, 7.773, -5.104], [5.77, 1.11, -5.104], [-1.923, 5.552, -4.318], [-3.846, 8.883, -4.318], [0.0, 2.221, -4.318], [1.923, 5.552, -4.318], [0.0, 8.883, -4.318], [3.846, 2.221, -4.318], [5.77, 5.552, -4.318], [3.846, 8.883, -4.318], [7.693, 2.221, -4.318], [-1.923, 5.552, -1.963], [-3.846, 8.883, -1.963], [0.0, 2.221, -1.963], [1.923, 5.552, -1.963], [0.0, 8.883, -1.963], [3.846, 2.221, -1.963], [5.77, 5.552, -1.963], [3.846, 8.883, -1.963], [7.693, 2.221, -1.963], [0.0, 6.662, -1.178], [-1.923, 9.993, -1.178], [1.923, 3.331, -1.178], [3.846, 6.662, -1.178], [1.923, 9.993, -1.178], [5.77, 3.331, -1.178], [-3.846, 6.662, -1.178], [0.0, 0.0, -1.178], [-1.923, 3.331, -1.178], [0.0, 6.662, 1.178], [-1.923, 9.993, 1.178], [1.923, 3.331, 1.178], [3.846, 6.662, 1.178], [1.923, 9.993, 1.178], [5.77, 3.331, 1.178], [-3.846, 6.662, 1.178], [5.77, 9.993, 1.178], [-1.923, 3.331, 1.178], [1.923, 7.773, 1.963], [5.77, 1.11, 1.963], [3.846, 4.442, 1.963], [5.77, 7.773, 1.963], [9.616, 1.11, 1.963], [7.693, 4.442, 1.963], [-1.923, 7.773, 1.963], [1.923, 1.11, 1.963], [0.0, 4.442, 1.963], [1.923, 7.773, 4.318], [5.77, 1.11, 4.318], [3.846, 4.442, 4.318], [5.77, 7.773, 4.318], [9.616, 1.11, 4.318], [7.693, 4.442, 4.318], [-1.923, 7.773, 4.318], [1.923, 1.11, 4.318], [0.0, 4.442, 4.318], [3.846, 8.883, 5.104], [7.693, 2.221, 5.104], [5.77, 5.552, 5.104], [-3.846, 8.883, 5.104], [0.0, 2.221, 5.104], [-1.923, 5.552, 5.104], [0.0, 8.883, 5.104], [3.846, 2.221, 5.104], [1.923, 5.552, 5.104], [5.722, 5.576, 7.395], [-1.918, 5.545, 7.416], [-3.852, 8.916, 7.429], [1.938, 5.497, 7.431], [3.848, 8.898, 7.449], [-0.046, 8.807, 7.455], [3.892, 2.19, 7.499], [7.674, 2.235, 7.535], [7.665, 6.591, 8.182], [1.869, 9.927, 8.187], [3.81, 6.672, 8.203], [0.023, 6.567, 8.254], [5.76, 3.425, 8.292], [9.611, 3.379, 8.32], [2.047, 3.343, 8.38], [0.046, 2.246, 7.589], [3.989, 0.014, 8.545], [5.639, 10.03, 8.53], [-3.866, 8.732, 9.909], [7.496, 6.008, 10.492], [-2.116, 4.453, 10.469], [3.756, 6.278, 10.515], [5.585, 4.301, 10.526], [1.782, 9.743, 10.527], [0.012, 6.275, 10.6], [5.297, 8.161, 10.611], [10.184, 0.465, 10.624], [5.198, 0.598, 10.651], [2.777, 3.731, 10.656], [-1.519, 8.324, 10.702], [8.335, 2.098, 10.776], [1.832, 1.054, 10.764], [-0.156, 2.683, 10.796], [3.341, 8.674, 12.485], [7.728, 4.007, 12.485], [5.508, 6.288, 12.529], [2.326, 5.567, 12.56], [-2.936, 7.121, 12.635], [0.162, 7.934, 12.605], [-0.706, 4.726, 12.624], [4.58, 3.208, 12.634], [3.655, 0.132, 12.659], [-5.185, 9.466, 12.678], [6.851, 0.976, 12.704], [1.522, 2.523, 12.765], [9.967, 1.735, 12.848], [4.141, 5.039, 13.758], [1.958, 7.387, 13.768], [-1.155, 6.602, 13.807], [7.27, 5.798, 13.813], [5.039, 8.11, 13.833], [6.382, 2.768, 13.835], [-3.418, 8.873, 13.876], [-2.07, 3.546, 13.895], [8.6, 0.4, 13.892], [-0.291, 9.67, 13.879], [1.049, 4.318, 13.906], [3.281, 1.951, 13.917], [0.199, 1.211, 13.986], [3.71, 6.836, 14.957], [5.935, 4.548, 14.978], [6.8, 7.583, 14.994], [-2.504, 5.316, 15.002], [0.608, 6.112, 15.009], [1.513, 9.133, 15.032], [-1.604, 8.377, 15.047], [4.587, 9.874, 15.082], [2.854, 3.807, 15.052], [8.127, 2.268, 15.066], [5.052, 1.463, 15.057], [-0.264, 3.032, 15.13], [1.952, 0.677, 15.118], [9.883, 1.713, 17.246], [1.553, 2.524, 17.254], [-0.749, 4.881, 17.237], [-2.971, 7.087, 17.236], [-5.155, 9.314, 17.25], [4.642, 3.298, 17.235], [2.402, 5.607, 17.224], [0.165, 7.867, 17.238], [3.759, 0.16, 17.255], [7.678, 4.076, 17.23], [5.479, 6.319, 17.222], [3.265, 8.571, 17.232], [6.823, 0.951, 17.242], [4.609, 9.918, 19.416], [1.948, 0.692, 19.42], [-0.28, 3.01, 19.401], [-2.507, 5.315, 19.446], [6.826, 7.605, 19.452], [5.053, 1.473, 19.436], [2.84, 3.779, 19.43], [0.61, 6.084, 19.427], [-1.614, 8.381, 19.439], [8.152, 2.246, 19.432], [5.94, 4.544, 19.451], [3.725, 6.842, 19.436], [1.5, 9.155, 19.424], [0.169, 1.215, 20.614], [3.271, 1.975, 20.63], [1.056, 4.282, 20.611], [-1.169, 6.593, 20.633], [-3.387, 8.899, 20.643], [6.381, 2.749, 20.647], [4.161, 5.048, 20.639], [1.945, 7.362, 20.612], [-0.28, 9.666, 20.623], [-2.049, 3.516, 20.632], [7.27, 5.818, 20.663], [5.05, 8.135, 20.631], [8.608, 0.446, 20.615], [9.939, 1.72, 21.825], [1.498, 2.497, 21.822], [-0.708, 4.8, 21.814], [-2.934, 7.106, 21.851], [-5.164, 9.415, 21.835], [4.6, 3.257, 21.84], [2.382, 5.575, 21.812], [0.178, 7.872, 21.812], [3.723, 0.183, 21.838], [7.716, 4.022, 21.853], [5.481, 6.338, 21.83], [3.27, 8.64, 21.81], [6.832, 0.941, 21.818], [4.542, 9.874, 24.023], [1.94, 0.717, 24.013], [-0.265, 3.054, 24.013], [-2.438, 5.304, 24.013], [6.761, 7.592, 24.016], [5.095, 1.438, 24.017], [2.808, 3.854, 24.022], [0.641, 6.112, 24.036], [-1.518, 8.354, 24.026], [8.15, 2.168, 24.014], [5.891, 4.57, 24.016], [3.668, 6.868, 24.038], [1.513, 9.107, 24.039]]}, "structure_relaxed_in_r2scan": {"lattice_angstrom": [[11.539, 0.0, 0.0], [-5.77, 9.993, 0.0], [-3.73, -0.009, 41.849]], "species": ["Nb", "Nb", "Nb", "Nb", "Nb", "Nb", "Nb", "Nb", "Nb", "Nb", "Nb", "Nb", "Nb", "C", "C", "C", "C", "C", "C", "C", "C", "C", "C", "C", "C", "C", "Nb", "Nb", "Nb", "Nb", "Nb", "Nb", "Nb", "Nb", "Nb", "Nb", "Nb", "Nb", "Nb", "Si", "Si", "Si", "Si", "Si", "Si", "Si", "Si", "Si", "Si", "Si", "Si", "Nb", "Si", "Si", "Si", "Si", "Si", "Si", "Si", "Si", "Si", "Si", "Si", "Si", "Si", "Si", "Si", "Si", "Si", "Si", "Si", "Si", "Si", "Si", "Si", "Si", "Si", "Si", "Si", "Si", "Si", "Si", "Si", "Si", "Si", "Si", "Si", "Si", "Si", "Si", "Si", "Si", "Si", "Si", "Si", "Si", "Si", "Si", "Si", "Si", "Si", "Si", "Si", "Si", "Si", "Si", "Si", "Si", "Si", "Si", "Si", "Si", "Si", "Si", "Si", "Si", "Si", "Si", "Si", "Si", "Si", "Si", "Si", "Si", "Si", "Si", "Si", "Si", "Si", "Si", "Si", "Si", "Si", "Si", "Si", "Si", "Si", "Si", "Si", "Si", "Si", "Si", "Si", "Si", "Si", "Si", "Si", "Si", "Si", "Si", "Si", "Si", "Si", "Si", "Si", "Si", "Si", "Si", "Si", "Si", "Si", "Si", "Si", "Si", "Si", "Nb", "Si", "Si", "Si", "Si", "Si", "Si", "Si", "Si", "Si", "Si", "Si", "Si", "Si", "Si", "Nb", "Nb", "Nb", "Nb", "Nb", "Nb", "Nb", "Nb", "Nb", "Nb", "Nb", "Nb", "Nb", "C", "C", "C", "C", "C", "C", "C", "C", "C", "C", "C", "C", "C", "Nb", "Nb", "Nb", "Nb", "Nb", "Nb", "Nb", "Nb", "Nb", "Nb", "Nb", "Nb", "Nb", "Al", "Al", "Al", "Al", "Al", "Al", "Al", "Al", "Al", "Al", "Al", "Al", "Al", "Nb", "Nb", "Nb", "Nb", "Nb", "Nb", "Nb", "Nb", "Nb", "Nb", "Nb", "Nb", "Nb", "C", "C", "C", "C", "C", "C", "C", "C", "C", "C", "C", "C", "C", "Nb", "Nb", "Nb", "Nb", "Nb", "Nb", "Nb", "Nb", "Nb", "Nb", "Nb", "Nb", "Nb", "Al", "Al", "Al", "Al", "Al", "Al", "Al", "Al", "Al", "Al", "Al", "Al", "Al"], "cartesian_positions_angstrom": [[-0.031, 4.047, -15.687], [7.563, 0.208, -15.659], [0.866, 7.116, -15.671], [-1.383, 9.424, -15.667], [5.317, 2.572, -15.634], [2.212, 1.758, -15.629], [8.396, 3.283, -15.63], [3.108, 4.861, -15.596], [-2.3, 6.357, -15.61], [10.646, 0.94, -15.604], [3.994, 7.89, -15.56], [6.183, 5.638, -15.544], [-4.48, 8.666, -15.547], [0.416, 8.891, -14.534], [4.004, 1.247, -14.489], [7.103, 2.023, -14.459], [-0.493, 5.831, -14.517], [1.745, 3.584, -14.492], [-1.353, 2.743, -14.497], [2.596, 6.632, -14.406], [3.534, 9.693, -14.397], [4.864, 4.354, -14.371], [0.9, 0.49, -14.39], [-2.693, 8.171, -14.406], [7.926, 5.055, -14.374], [5.739, 7.41, -14.288], [5.789, 0.697, -13.385], [-1.807, 4.498, -13.299], [3.515, 3.051, -13.257], [0.444, 2.319, -13.302], [-0.919, 7.592, -13.283], [1.221, 5.348, -13.257], [8.844, 1.499, -13.199], [2.162, 8.444, -13.258], [-3.067, 9.974, -13.212], [6.59, 3.777, -13.169], [5.335, 9.24, -13.118], [4.337, 6.157, -13.105], [7.544, 6.874, -13.105], [4.994, 2.007, -11.324], [-0.561, 9.246, -11.269], [-1.876, 5.98, -11.27], [10.65, 1.654, -11.224], [2.589, 4.581, -11.217], [3.633, 8.193, -11.202], [-4.231, 8.856, -11.196], [6.112, 5.513, -11.177], [2.024, 2.224, -11.149], [8.872, 3.254, -11.082], [7.495, 0.064, -11.079], [0.334, 6.782, -11.048], [-0.01, 4.08, -10.49], [6.619, 3.385, -10.356], [3.33, 0.419, -10.356], [-3.756, 6.809, -10.27], [5.263, 9.586, -10.296], [4.056, 6.091, -10.289], [7.657, 0.038, -8.53], [0.098, 6.692, -8.521], [1.827, 3.284, -8.443], [-1.83, 3.358, -8.422], [5.85, 3.373, -8.147], [3.738, 0.035, -8.118], [5.677, 9.932, -8.059], [3.866, 6.583, -8.057], [-3.799, 6.667, -8.002], [0.039, 4.488, -7.52], [1.934, 7.82, -7.551], [9.531, 1.161, -7.51], [5.771, 1.107, -7.508], [-1.823, 7.774, -7.486], [3.779, 4.337, -7.475], [7.817, 4.416, -7.421], [1.818, 1.151, -7.424], [5.774, 7.723, -7.371], [7.693, 4.442, -5.104], [5.77, 7.773, -5.104], [9.616, 1.11, -5.104], [0.0, 4.442, -5.104], [-1.923, 7.773, -5.104], [1.923, 1.11, -5.104], [3.846, 4.442, -5.104], [1.923, 7.773, -5.104], [5.77, 1.11, -5.104], [-1.923, 5.552, -4.318], [-3.846, 8.883, -4.318], [0.0, 2.221, -4.318], [1.923, 5.552, -4.318], [0.0, 8.883, -4.318], [3.846, 2.221, -4.318], [5.77, 5.552, -4.318], [3.846, 8.883, -4.318], [7.693, 2.221, -4.318], [-1.923, 5.552, -1.963], [-3.846, 8.883, -1.963], [0.0, 2.221, -1.963], [1.923, 5.552, -1.963], [0.0, 8.883, -1.963], [3.846, 2.221, -1.963], [5.77, 5.552, -1.963], [3.846, 8.883, -1.963], [7.693, 2.221, -1.963], [0.0, 6.662, -1.178], [-1.923, 9.993, -1.178], [1.923, 3.331, -1.178], [3.846, 6.662, -1.178], [1.923, 9.993, -1.178], [5.77, 3.331, -1.178], [-3.846, 6.662, -1.178], [0.0, 0.0, -1.178], [-1.923, 3.331, -1.178], [0.0, 6.662, 1.178], [-1.923, 9.993, 1.178], [1.923, 3.331, 1.178], [3.846, 6.662, 1.178], [1.923, 9.993, 1.178], [5.77, 3.331, 1.178], [-3.846, 6.662, 1.178], [5.77, 9.993, 1.178], [-1.923, 3.331, 1.178], [1.923, 7.773, 1.963], [5.77, 1.11, 1.963], [3.846, 4.442, 1.963], [5.77, 7.773, 1.963], [9.616, 1.11, 1.963], [7.693, 4.442, 1.963], [-1.923, 7.773, 1.963], [1.923, 1.11, 1.963], [0.0, 4.442, 1.963], [1.923, 7.773, 4.318], [5.77, 1.11, 4.318], [3.846, 4.442, 4.318], [5.77, 7.773, 4.318], [9.616, 1.11, 4.318], [7.693, 4.442, 4.318], [-1.923, 7.773, 4.318], [1.923, 1.11, 4.318], [0.0, 4.442, 4.318], [3.846, 8.883, 5.104], [7.693, 2.221, 5.104], [5.77, 5.552, 5.104], [-3.846, 8.883, 5.104], [0.0, 2.221, 5.104], [-1.923, 5.552, 5.104], [0.0, 8.883, 5.104], [3.846, 2.221, 5.104], [1.923, 5.552, 5.104], [5.736, 5.553, 7.412], [-1.932, 5.502, 7.405], [-3.776, 8.896, 7.427], [1.911, 5.502, 7.445], [3.883, 8.88, 7.464], [-0.05, 8.841, 7.46], [3.898, 2.198, 7.49], [7.729, 2.213, 7.498], [7.675, 6.6, 8.162], [1.895, 9.931, 8.204], [3.801, 6.649, 8.208], [-0.033, 6.592, 8.233], [5.82, 3.37, 8.259], [9.639, 3.344, 8.353], [2.026, 3.334, 8.365], [0.048, 2.218, 7.571], [3.994, 0.047, 8.551], [5.689, 10.013, 8.541], [-3.773, 8.763, 9.925], [7.51, 6.032, 10.483], [-2.08, 4.54, 10.494], [3.681, 6.608, 10.556], [5.944, 4.06, 10.543], [1.686, 9.791, 10.542], [-0.269, 6.365, 10.584], [5.395, 8.205, 10.621], [10.166, 0.547, 10.584], [5.098, 1.203, 10.678], [2.702, 3.685, 10.666], [-1.349, 8.632, 10.668], [8.338, 2.164, 10.759], [1.945, 1.086, 10.763], [-0.065, 2.756, 10.772], [3.399, 8.714, 12.435], [7.836, 4.043, 12.544], [5.567, 6.298, 12.511], [2.468, 5.566, 12.568], [-2.814, 7.133, 12.58], [0.226, 7.937, 12.618], [-0.614, 4.735, 12.651], [4.67, 3.197, 12.597], [3.723, 0.178, 12.663], [-5.103, 9.473, 12.668], [6.891, 1.006, 12.728], [1.582, 2.529, 12.8], [10.03, 1.769, 12.83], [4.238, 5.064, 13.753], [2.031, 7.406, 13.737], [-1.086, 6.628, 13.815], [7.351, 5.844, 13.786], [5.128, 8.127, 13.798], [6.457, 2.786, 13.855], [-3.339, 8.865, 13.846], [-1.991, 3.562, 13.913], [8.674, 0.438, 13.884], [-0.218, 9.684, 13.869], [1.133, 4.326, 13.914], [3.354, 1.976, 13.923], [0.255, 1.213, 13.968], [3.781, 6.883, 14.958], [5.996, 4.58, 14.981], [6.88, 7.592, 15.001], [-2.427, 5.363, 15.005], [0.695, 6.135, 15.004], [1.594, 9.152, 15.031], [-1.536, 8.394, 15.051], [4.661, 9.878, 15.059], [2.95, 3.832, 15.054], [8.202, 2.291, 15.092], [5.122, 1.471, 15.072], [-0.193, 3.042, 15.135], [2.024, 0.675, 15.111], [9.991, 1.708, 17.251], [1.618, 2.518, 17.254], [-0.666, 4.889, 17.241], [-2.901, 7.124, 17.237], [-5.088, 9.359, 17.247], [4.721, 3.316, 17.239], [2.477, 5.627, 17.225], [0.233, 7.89, 17.235], [3.818, 0.181, 17.257], [7.763, 4.114, 17.234], [5.534, 6.353, 17.224], [3.349, 8.606, 17.23], [6.9, 0.96, 17.246], [4.681, 9.931, 19.427], [2.018, 0.706, 19.426], [-0.201, 3.026, 19.406], [-2.428, 5.334, 19.444], [6.897, 7.623, 19.451], [5.124, 1.486, 19.431], [2.913, 3.794, 19.424], [0.687, 6.102, 19.425], [-1.54, 8.396, 19.437], [8.228, 2.261, 19.421], [6.013, 4.564, 19.449], [3.796, 6.862, 19.438], [1.575, 9.169, 19.421], [0.242, 1.233, 20.624], [3.346, 1.997, 20.632], [1.132, 4.304, 20.617], [-1.092, 6.612, 20.638], [-3.313, 8.915, 20.649], [6.454, 2.769, 20.642], [4.233, 5.071, 20.639], [2.016, 7.384, 20.623], [-0.204, 9.686, 20.629], [-1.977, 3.537, 20.631], [7.343, 5.84, 20.663], [5.122, 8.152, 20.643], [8.675, 0.468, 20.621], [10.009, 1.749, 21.832], [1.571, 2.522, 21.83], [-0.637, 4.822, 21.826], [-2.862, 7.127, 21.86], [-5.092, 9.439, 21.85], [4.671, 3.282, 21.843], [2.454, 5.595, 21.825], [0.248, 7.895, 21.827], [3.793, 0.209, 21.846], [7.787, 4.046, 21.857], [5.552, 6.359, 21.843], [3.339, 8.666, 21.826], [6.902, 0.97, 21.83], [4.624, 9.912, 24.031], [2.023, 0.748, 24.03], [-0.196, 3.051, 24.025], [-2.366, 5.308, 24.018], [6.854, 7.609, 24.026], [5.159, 1.489, 24.026], [2.885, 3.861, 24.035], [0.708, 6.118, 24.04], [-1.47, 8.395, 24.032], [8.239, 2.203, 24.024], [5.973, 4.579, 24.021], [3.742, 6.889, 24.041], [1.577, 9.133, 24.04]]}}], "notes_on_the_results": {"notes": ["the search could add or remove atoms at the chemical potentials given, as if from a reservoir, and the interface energy includes what that gained; had the two crystals been their only source, with pure elements left over, the same cells would give 1.40 J/m², or less if those elements reacted in turn"]}, "run_times": ["structure search with the learned potential PET-MAD, 3 runs (168 to 289 atoms): 952 to 1,580 s each on 16 vCPUs (AMD EPYC).", "r²SCAN relaxation in our DFT code (284 atoms): 501 s on 60 vCPUs (AMD EPYC).", "r²SCAN single point in our DFT code (284 atoms): 669 s on 60 vCPUs (AMD EPYC)."]}